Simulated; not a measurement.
{"property": "capture of carriers at a defect's level", "host": "β-Si₃N₄", "formula": "Si3N4", "space_group": "P6_3/m", "defect": "C on a site of Si next to an interstitial O", "symbol": "C_Si–O_i", "level": "(0/-1)", "series": ["Capture at the levels of C_Si–O_i in β-Si₃N₄", "Capture at the (0/-1) level of C_Si in β-Si₃N₄, alone and with a neighbouring defect", "Capture at the (0/-1) level of O_i in β-Si₃N₄, alone and with a neighbouring defect"], "method": "Every value is calculated by DFT, and not measured, in our plane-wave PAW DFT code. Each is under its method's name: the screened hybrid HSE06; DD-r²SCAN, which is r²SCAN with a share of 1/ε∞ = 0.248 of unscreened exact exchange; the middle-range hybrid HISS; or plain r²SCAN, whose gap is too narrow. The cell has 168 sites, on r²SCAN's lattice, with one mean-value k-point and smooth cutoffs centred on 510 eV (HSE06 and HISS) and 540 eV (DD-r²SCAN and r²SCAN). Each charge's start came from a search of many sites, shapes and spins in r²SCAN and HSE06, on an earlier build. HSE06 relaxed those starts. To find two states that a downhill path joins, one charge's structure is then given the other charge and relaxed. Each method relaxed both states at those spins, and followed each along the line through the minima, with closed shells kept unpolarised. Lower electronic states were searched for at both minima's structures, and not at the other points. The points take a looser SCF tolerance than the default, which moved a test's energy by under 0.2 meV. Where the carrier leaves its orbital on the defect, the difference of the two curves is extended as a straight line. Levels have Kumagai and Oba's correction (Phys. Rev. B 89, 195205), and count from that method's own band edges. The ions beyond the cell are added, as a second vibration that a point charge displaces, to the relaxation energies, Huang–Rhys factors, light, barriers and cross-sections. Cross-sections follow Alkauskas, Yan and Van de Walle (Phys. Rev. B 90, 075202), on each method's anharmonic curves. All take HSE06's electron–phonon coupling with the bands within 26 meV of the edge, uncorrected for the cell's charge, and a point charge's Sommerfeld factor at HSE06's harmonic mean mass. That analysis is by our own code. There is no spin–orbit coupling, dispersion term, vibrational entropy or narrowing of the gap by vibrations.", "lab_check": {"result": "This kind missed most of the marks that were set before it was compared with measurements. Only its levels passed. The figures are HSE06's, mostly for Si, Ge and GaN, and no gate oxide or silicon nitride was checked.", "levels": "Passed in HSE06 and DD-r²SCAN, and missed in the other two. 55 of 57 were found, and missed by 0.13 eV on average (10% of the gap), and by up to 0.67. DD-r²SCAN's missed by 0.13, HISS's by 0.18 and r²SCAN's by 0.28. Differences within a host missed by 0.14 eV, which is 90% of their mean size, though those over 0.2 eV had the right sign in 93% of pairs. The only three in oxides (Ga₂O₃ and ZnO) were all about 0.4 eV too shallow (34 to 71% of their depth). HSE06's gaps of GaN and AlN are 8% too narrow, and the other hybrids' 5 to 16% too wide. Oxides' gaps may be further off.", "relaxation_energies": "Missed. 20 were too large by 0.17 eV on average (53% of the measured mean), as an offset and not a factor, and the other hybrids' were larger still. In GaN about 0.07 eV of that comes from how the measured ones are defined. Changes within a host were good to 28%, and those over 0.1 eV had the right sign in 96% of pairs. Ten phonon energies were 37% too low, largely as they leave out the ions beyond the cell.", "light": "Missed. All 16 energies were too low, by 0.45 eV on average (17%; DD-r²SCAN's missed by 12% and HISS's by 11%) and by up to 1.3 in ZnO, though changes over 0.2 eV within a host all had the right sign. Ten widths in GaN were within 11% on average, but their order was unreliable.", "cross_sections": "Missed badly. 30 of 44 got a value. The 16 that release under three times their relaxation energy were off by a median factor of 10, and by up to 10⁵. The other 14 were off by a median factor of about 6,000, and by up to 10¹⁰ or more, nearly all too low, as were all 7 at attractive centres.", "barriers": "Missed. The cross-sections' own had a value for only 11, which missed by 0.02 eV on average, or as much as their size. Of the 16 classical barriers on the curves, 8 were under 0.1 eV, and the rest were 0.12 to 2.3 eV. So a high barrier or a small cross-section here doesn't show that the real capture is slow."}, "known_error": "A random sample, of 69 levels of 25 defects, was repeated in HSE06 in a cell about twice as large, at one k-point. In gaps over 2 eV the levels moved by 0.3% of the gap on average, the relaxation energies by 1.5% of their mean and the barriers by 5% of theirs. In narrower gaps those were 1.3%, 7% and 27%, the last mostly in a few cases. Cross-sections typically moved under twofold, but at worst by over 10⁵ (in Ge). By the later, fuller set of those repeats, about one in nine distances between the minima, and one in seven Huang–Rhys factors, moved by 10% or more. Searching 26 crossings in all coordinates changed their barriers by about 20% of their mean, and lowered 5 by over 0.1 eV. In a small cell, VASP's HSE06 repeated 172 sums of the two relaxation energies to 0.3% of their mean in the wider gaps, and to 0.5% in the narrower. In one more it ended in another electronic state, and was 55% higher. A barrier that rests on an extended curve is rough. Searching 61 defects again, with three times the random moves, found a lower state at 7 of their 183 stable charges (4%).", "definitions": "Q is the mass-weighted distance along the straight line from the higher charge's minimum (x = 0) to the lower's (x = 1). A charge's relaxation energy is its energy at the other's structure above its own minimum. Its phonon energy is from the cell's curvature along Q about that minimum, and its Huang–Rhys factor counts the phonons in its relaxation. A barrier on the curves is the least classical energy at which the two states meet, with the carrier at its band's edge. Tunnelling or a crossing off the line can make a real activation energy far lower, and a repulsive centre's field adds to it. Marcus's is (released − λ)²/4λ, for the mean relaxation energy λ, where the two are within twofold. A capture is inverted if it releases more than the final charge's relaxation energy. Light's energies are vertical ones, between the level and that band's edge. They're given where they lie in the gap and both charges keep the carrier on the defect, and don't show that it glows. A width is at half height, for a Gaussian. It takes one vibration along the line for all those in the cell, and so is narrower than they would give wherever soft and stiff ones both take part. A cross-section is for direct capture by many phonons alone, into one final structure, and is the coefficient over √(3kT/m), with the density-of-states mass. It leaves out capture through excited or hydrogen-like states, other vibrations, Auger capture and light, so a real one can be far larger. The carrier is taken to be in its band, though many oxides trap holes by themselves. A host's atom between the sites, with an empty site beside it, has sometimes just swung aside by about 1 Å, with its bonds whole. A small v is a vacancy.", "notes_with_values_in_HSE06_unless_they_name_another_method": ["Some of these results are doubtful; see the notes after them."], "band_gap_eV": {"HSE06": 5.77, "DD-r²SCAN": 6.95, "HISS": 6.62, "r²SCAN": 4.99}, "level_above_valence_band_eV": {"HSE06": 3.18, "DD-r²SCAN": 3.6, "HISS": 4.66, "r²SCAN": 2.53}, "distance_between_the_minima_u½Å": {"HSE06": 1.1, "DD-r²SCAN": 1.16, "HISS": 5.68, "r²SCAN": 1.08}, "longest_move_of_an_atom_Å": {"HSE06": 0.14, "DD-r²SCAN": 0.15, "HISS": 0.94, "r²SCAN": 0.14}, "part_of_each_relaxation_energy_from_ions_beyond_the_cell_eV": 0.21, "states": [{"charge": 0, "net_spin_μB": 0, "structure_in_HSE06": "One N lies 0.97 Å from a 4-fold site of Si, with 1 C at 1.38 Å, 1 N at 1.43 Å and 1 Si at 1.95 Å. One O lies 0.79 Å from a 3-fold site of N, with 2 Si at 1.60 to 1.67 Å. One C lies 0.46 Å from a 4-fold site of Si, with 3 N at 1.34 to 1.42 Å.", "relaxation_energy_eV": {"HSE06": 0.97, "DD-r²SCAN": 1.06, "HISS": 2.14, "r²SCAN": 0.93}, "phonon_energy_meV": {"HSE06": 73, "DD-r²SCAN": 73, "HISS": 45, "r²SCAN": 73}, "Huang_Rhys_factor": {"HSE06": 12.0, "DD-r²SCAN": 13.0, "HISS": 44.0, "r²SCAN": 11.0}}, {"charge": -1, "net_spin_μB": 1, "structure_in_HSE06": "One N lies 0.96 Å from a 4-fold site of Si, with 1 C at 1.39 Å, 1 N at 1.43 Å and 1 Si at 1.90 Å. One O lies 0.83 Å from a 3-fold site of N, with 2 Si at 1.59 to 1.65 Å. One C lies 0.48 Å from a 4-fold site of Si, with 3 N at 1.39 to 1.45 Å.", "relaxation_energy_eV": {"HSE06": 0.87, "DD-r²SCAN": 0.93, "HISS": 1.46, "r²SCAN": 0.84}, "phonon_energy_meV": {"HSE06": 69, "DD-r²SCAN": 69, "HISS": 55, "r²SCAN": 69}, "Huang_Rhys_factor": {"HSE06": 11.0, "DD-r²SCAN": 12.0, "HISS": 24.0, "r²SCAN": 11.0}}], "electron_capture": {"reaction": "C_Si–O_i(0) + e⁻ → C_Si–O_i(-1)", "centre": "neutral", "energy_released_eV": {"HSE06": 2.58, "DD-r²SCAN": 3.35, "HISS": 1.96, "r²SCAN": 2.46}, "barrier_on_the_curves_eV": {"DD-r²SCAN": "over 2.5", "HISS": "not found, as the level stops moving"}, "Marcus's_barrier_eV": {"HSE06": 0.75, "DD-r²SCAN": 1.4, "HISS": 0.0, "r²SCAN": 0.7}, "emitted_light_eV": {"HSE06": 1.72, "DD-r²SCAN": 2.42, "HISS": 0.51, "r²SCAN": 1.62}, "its_width_at_0_K_eV": {"HSE06": 0.6, "DD-r²SCAN": 0.61, "r²SCAN": 0.6}, "absorbed_light_that_frees_the_carrier_eV": {"HSE06": 3.56, "DD-r²SCAN": 4.41, "HISS": 4.1, "r²SCAN": 3.39}, "direct_multiphonon_cross_section_at_300_K_cm²": {"HSE06": 1.8e-21, "DD-r²SCAN": "under 1e-24", "r²SCAN": 5.5e-21}, "in_HSE06": {"coupling_eV_per_u½Å": 0.022, "coupling_taken_at": "C_Si–O_i(-1)", "Sommerfeld_factor_at_300_K": 1.0, "coefficient_at_300_K_cm³_per_s": 2.5e-14, "cross_section_cm²": {"150 K": 1.7e-21, "450 K": 3.2e-21}, "its_activation_energy_near_300_K_eV": 0.02}}, "hole_capture": {"reaction": "C_Si–O_i(-1) + h⁺ → C_Si–O_i(0)", "centre": "attractive", "energy_released_eV": {"HSE06": 3.18, "DD-r²SCAN": 3.6, "HISS": 4.66, "r²SCAN": 2.53}, "barrier_on_the_curves_eV": {"HISS": "over 2.5"}, "Marcus's_barrier_eV": {"HSE06": 1.39, "DD-r²SCAN": 1.71, "HISS": 1.14, "r²SCAN": 0.76}, "emitted_light_eV": {"HSE06": 2.21, "DD-r²SCAN": 2.54, "HISS": 2.52, "r²SCAN": 1.6}, "its_width_at_0_K_eV": {"HSE06": 0.68, "DD-r²SCAN": 0.71, "HISS": 0.42, "r²SCAN": 0.66}, "absorbed_light_that_frees_the_carrier_eV": {"HSE06": 4.05, "DD-r²SCAN": 4.53, "HISS": 6.11, "r²SCAN": 3.37}, "doubts_on_the_cross_section": "In HSE06 the capture releases over three times its relaxation energy, where one vibration gives far too little, and other routes usually take over. An attractive centre often captures much faster through its hydrogen-like states.", "direct_multiphonon_cross_section_at_300_K_cm²": {"HSE06": 5e-22, "DD-r²SCAN": 1.4e-23, "r²SCAN": 3.5e-19}, "its_range_among_the_hybrids_in_decades": 1.6, "in_HSE06": {"coupling_eV_per_u½Å": 0.012, "coupling_taken_at": "C_Si–O_i(0)", "Sommerfeld_factor_at_300_K": 21.0, "coefficient_at_300_K_cm³_per_s": 5.8e-15, "cross_section_cm²": {"150 K": 4.7e-22, "450 K": 1.2e-21}, "its_activation_energy_near_300_K_eV": 0.03}}, "agreement_between_methods": {"the_level_lies": {"in the gap's upper half": "HSE06, DD-r²SCAN, HISS and r²SCAN"}, "the_lower_barrier_on_the_curves_is": {"neither, within 0.05 eV or both too high": "HSE06", "the hole's": "DD-r²SCAN and r²SCAN"}, "the_electron's_capture_is": {"inverted": "HSE06, DD-r²SCAN, HISS and r²SCAN"}, "the_hole's_capture_is": {"inverted": "HSE06, DD-r²SCAN, HISS and r²SCAN"}, "range_of_λ_among_the_hybrids_as_percent_of_its_mean": 71}, "atoms_in_HSE06": {"orbital_that_takes_the_carrier": "By Löwdin's projections at x = 0.5 and one k-point, which can make like atoms differ, it has 56% on C1 (mostly p), 12% on N2 (mostly p) and 7% on N4 (mostly p), and 1% on the half of the atoms that is furthest from the defect.", "bonds_and_near_distances_that_change_most_Å_from_0_to_-1": ["N2–C1 1.345 → 1.433", "Si4–N2 1.844 → 1.765", "Si2–N5 1.897 → 1.966", "N3–Si5 1.824 → 1.761", "N2–Si3 1.766 → 1.709", "N1–Si2 1.949 → 1.900"], "columns": "atom | place at x = 0, in Å from the defect's middle | move to x = 1, in Å | moments at x = 0 and 1, in μB | Bader charges likewise", "nearest_atoms": ["N1 | 0.70 -0.57 -0.02 | 0.01 0.03 -0.02 | 0.00 0.04 | -0.95 -1.06", "O1 | -0.47 0.97 1.04 | 0.03 0.04 0.07 | 0.00 0.04 | -1.67 -1.68", "C1 | -0.23 -0.40 -1.02 | -0.05 0.12 0.05 | 0.00 0.54 | 1.44 1.13", "N3 | -0.02 0.45 -2.13 | -0.03 0.07 -0.03 | 0.00 0.06 | -1.86 -1.96", "N4 | 1.65 -1.42 -0.66 | 0.02 -0.03 0.04 | 0.00 0.05 | -1.57 -1.66", "Si1 | -0.14 2.51 0.76 | 0.01 0.01 0.00 | 0.00 0.01 | 3.22 3.22", "Si2 | 0.20 -0.33 1.85 | 0.03 -0.02 -0.06 | 0.00 0.01 | 3.22 3.21", "N5 | 0.15 0.61 3.49 | 0.02 0.00 0.01 | 0.00 0.00 | -2.35 -2.34", "Si3 | -2.14 -1.84 -2.35 | 0.03 -0.02 0.04 | 0.00 0.02 | 3.19 3.19", "Si4 | -2.03 -1.84 0.64 | 0.00 0.02 -0.04 | 0.00 0.02 | 3.17 3.18", "Si5 | -0.07 2.27 -2.16 | -0.02 0.01 -0.01 | 0.00 0.02 | 3.17 3.17"]}, "curves_in_HSE06": {"columns": "x | Q in u½Å | the cell's energy in eV above its own minimum, of C_Si–O_i(0) | of C_Si–O_i(-1). Brackets mark a point that the curve leaves out, as one charge's electrons are changing their state there or before it, and a dash one that wasn't obtained.", "points": ["-1.85 | -2.03 | 2.590 | 4.789", "-1.35 | -1.48 | 1.394 | 3.345", "-0.88 | -0.96 | 0.598 | 2.206", "-0.42 | -0.47 | 0.141 | 1.307", "0.00 | 0.00 | 0.000 | 0.660", "0.25 | 0.27 | 0.049 | 0.376", "0.50 | 0.55 | 0.194 | 0.169", "0.75 | 0.82 | 0.434 | 0.043", "1.00 | 1.10 | 0.767 | 0.000", "1.45 | 1.60 | 1.595 | 0.144", "1.92 | 2.11 | 2.738 | 0.603", "2.40 | 2.64 | 4.162 | 1.400", "2.91 | 3.20 | 5.872 | 2.597"]}, "host_crystal": {"primitive_cell_Å": ["0.0000 0.0000 -2.9061", "3.8027 -6.5865 0.0000", "-7.6055 0.0000 0.0000"], "supercell_matrix": [[0, 2, 1], [0, 1, -1], [-4, -1, 0]], "nearest_image_Å": 13.2, "means_over_directions_in_r²SCAN": {"optical_permittivity": 4.02, "static_permittivity": 7.75, "mean_longitudinal_optical_phonon_meV": 130}, "masses_of_one_band_and_valley_in_HSE06": {"electron": {"density_of_states": 0.71, "harmonic_mean": 0.47}, "hole": {"density_of_states": 1.0, "harmonic_mean": 0.96}}}, "notes_on_the_results": {"notes_with_values_in_HSE06_unless_they_name_another_method": ["The search for starts, in HSE06 or r²SCAN, met a state well under its own lowest C_Si–O_i(0), at this charge or another, in which the host had rearranged further or another defect had formed. That state wasn't taken as a start.", "This C_Si–O_i(-1) lies 0.03 eV above the lowest that was found at that charge. The level between the two charges' lowest states is at 3.15 eV from the valence band's edge.", "C_Si–O_i(-1) is never the lowest charge (a negative U), by at least 0.49 eV: 0 and -2 are equal at 2.66 eV from the valence band's edge.", "When the lowest C_Si–O_i(-1) was given a hole, it relaxed to a state 3.19 eV above the lowest C_Si–O_i(0).", "In HISS an atom ended over 0.25 Å from its start, so the values are for another structure than HSE06's.", "In HISS the level stops moving along the line before it reaches the conduction band. An excited state, which an extended curve may follow, or other motions could still take it there, so this doesn't show that electrons are captured slowly.", "In HISS the bound on the hole's barrier holds only on this straight line. Two parabolas with the mean relaxation energy would cross at under half that height, so a bent path may be far lower.", "In HISS an atom moves by over 0.6 Å, so one straight vibration describes the change only roughly."]}, "run_times": ["HSE06 relaxation and search for lower electronic states in our DFT code, 4 runs (169 atoms): 17 to 45 s each on one H100.", "HSE06 in our DFT code: both charges' relaxations, the points of both curves, and the searches for lower electronic states (169 atoms): 131 s on one H100.", "HSE06 relaxation of the perfect supercell, and band edges in the primitive cell, in our DFT code (168 atoms): 12 s on one H200.", "HSE06 electron–phonon couplings with the band edges in our DFT code (169 atoms): 113 s on one H100.", "DD-r²SCAN in our DFT code: both charges' relaxations, the points of both curves, and the searches for lower electronic states (169 atoms): 171 s on one H100.", "DD-r²SCAN relaxation of the perfect supercell, and band edges in the primitive cell, in our DFT code (168 atoms): 16 s on one H200.", "HISS in our DFT code: both charges' relaxations, the points of both curves, and the searches for lower electronic states (169 atoms): 413 s on one H100.", "HISS relaxation of the perfect supercell, and band edges in the primitive cell, in our DFT code (168 atoms): 27 s on one H200.", "r²SCAN in our DFT code: both charges' relaxations, the points of both curves, and the searches for lower electronic states (169 atoms): 545 s on 32 vCPUs (AMD EPYC 9755).", "r²SCAN relaxation of the perfect supercell, and band edges in the primitive cell, in our DFT code (168 atoms): 9 s on 32 vCPUs (AMD EPYC)."]}